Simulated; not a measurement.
{"formula": "Ni3Ge0.75Sn0.25", "space_group": "Pm-3m", "property": "random alloy", "of": {"alloy": "Ni3Ge1-xSnx", "x": 0.25}, "method": {"name": "r²SCAN on a special quasirandom cell of 64 atoms, at 0 K and without the entropy of mixing", "program": "The DFT code, and icet 4.0 for the arrangement", "known_error": "We have no test on such alloys, and in our tests on eight alloys of two metals, the mixing energy missed the measured or fitted one by 17 meV per atom on average, and by 48 in Cu–Au."}, "notes": ["Neither end member was found to have moments, and the cell was calculated without spin.", "The cell holds only 4 Sn atoms, so it is a rough stand-in for a random alloy.", "The distances are means over each shared site's 12 nearest atoms.", "r²SCAN puts grey tin, the reference for Sn, about 0.1 eV per atom too far below white tin, the metal (against the real difference in Mehl et al., arXiv:2010.07168). So a metal's formation energy can be about 0.1 eV too high for each Sn atom, as our fit to measured intermetallics also finds, with a wide scatter. That changes its energy above the hull only where elemental Sn is a competing phase."], "caution": "Some of these results are doubtful; see the notes after them.", "values": {"mixing_energy_meV_per_atom": 11.3, "interaction_parameter_eV_per_shared_site": 0.24, "formation_energy_eV_per_atom": -0.204, "density_g_per_cm3": 9.47, "volume_Å3_per_atom": 11.41, "volume_above_vegards_law_percent": 0.2, "mean_nearest_neighbour_distances_Å": {"Ni–Ge": 2.51, "Ni–Sn": 2.58}}, "structure": {"cell": {"a": 3.574}, "sites": [["Ni", "3c", 0, 0.5, 0.5], [{"Ge": 0.75, "Sn": 0.25}, "1a", 0, 0, 0]], "relaxed_in": "r²SCAN", "starting_structure": "one between the relaxed Ni3Ge and Ni3Sn, both begun in the structure of Ni3Ge, which is a calculated one from the Materials Project"}, "ground_state": {"method": "r²SCAN", "program": "dft", "energy_above_hull_meV_per_atom": 13}, "notes_on_the_results": {"notes": ["The mixing energy takes the end members on the cell's own k-points, and would be 11.2 meV per atom with them on their usual meshes. In our tests on small cells of metals, the k-points left errors of up to 4 meV per atom in the mixing energy.", "The structure is the supercell's average, in Ni3Ge's symmetry, and the atoms lie up to 0.09 Å from its sites. A learned potential took the relaxation's first steps, and DFT finished it.", "The formation energy is relative to ferromagnetic fcc Ni, diamond Ge and grey Sn.", "Another structure of this formula, one from Alexandria in space group P4/mmm, lies 5 meV per atom below the crystal, which counts as a tie, and has nearly the same volume."]}, "run_times": {"this_property": ["r²SCAN single point, 24 runs: from 3 s (4 atoms, 256 k-points, spin-polarised) to 24 s (8 atoms, 432 k-points, spin-polarised, light settings) on 4 vCPUs, summing to 3.5 min.", "r²SCAN single point (64 atoms, 5×5×5 k-mesh): 4.4 min on 16 vCPUs (AMD EPYC).", "r²SCAN relaxation, 4 runs (4 atoms): from 12 s (686 k-points, spin-polarised, 5 steps) to 27 s (864 k-points, spin-polarised, 5 steps) on 4 vCPUs (AMD EPYC), summing to 66 s.", "r²SCAN relaxation, 2 runs (4 steps): 8 s (4 atoms, 4,394 k-points, spin-polarised) and 4.7 min (64 atoms, 60 k-points) on 16 vCPUs (AMD EPYC).", "r²SCAN single point with band energies, 2 runs (4 atoms, bands at 176 k-points): 5 s (11×11×11 k-mesh) and 7 s (864 k-points) on 4 vCPUs (AMD EPYC).", "The learned potential PET-OMat, first guess at the structure, which DFT may not use (4 atoms): 9 s on 4 vCPUs (AMD EPYC).", "The learned potential PET-MAD, relaxations of the shaken end members, with the choice of their supercell (64 atoms): 46 s on 4 vCPUs (AMD EPYC).", "icet and the learned potential PET-MAD, search for a special quasirandom structure, and its relaxation to start DFT from (64 atoms): 52 s on 4 vCPUs (AMD EPYC).", "Together these used 2.9 vCPU-hours.", "Its runs, timed or not, include those on its pure end members."]}}